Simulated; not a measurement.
{"formula": "Zr3V2Ga4", "space_group": "Pnma", "property": "relaxed structure and formation energy", "method": {"name": "r²SCAN", "program": "dft", "known_error": "On magnetic metals in our tests, it missed measured formation enthalpies by 0.08 eV per atom and volumes by 2% on average. Its competing phases and elements may have used any of our builds. Put on one zero, their energies agreed within 0.13 meV per atom in nine of ten, but about one magnetic run in fifty ended in another state."}, "notes": ["A learned potential took the relaxation's first steps, and DFT finished it. No distortion of lower symmetry was looked for, except any that an order of spins or orbitals brings, so the crystal may be unstable against one.", "The hull is built from a list of measured and predicted phases of these elements, in the same method. Most of those were relaxed by a learned potential and then loosely by DFT, which in a few left the potential's cell as it was.", "In our tests the cohesive energies of 22 transition metals missed by 0.4 eV per atom on average, and a compound carries its elements' errors in proportion.", "The states at the Fermi level are averaged over about 0.1 eV.", "A label such as Zr1 counts that element's sites, in the structure's order.", "The formation energy is relative to ω-Zr (lower in r²SCAN than its usual form), bcc V and α-Ga.", "Our list of phases has no other structure of this formula, so none was compared.", "r²SCAN can give a metal moments that are too large, or that the real one lacks, and can choose the wrong order."], "structure": {"cell": {"a": 16.865, "b": 5.446, "c": 13.708}, "sites": [["Zr", "4c", 0.0334, 0.25, 0.1479], ["Zr", "4c", 0.06, 0.25, 0.7685], ["Zr", "4c", 0.0628, 0.25, 0.5287], ["Zr", "4c", 0.208, 0.25, 0.315], ["Zr", "4c", 0.328, 0.25, 0.973], ["Zr", "4c", 0.3517, 0.25, 0.6814], ["V", "8d", 0.1312, 0.006, 0.9598], ["V", "8d", 0.1894, 0.0103, 0.6636], ["Ga", "4c", 0.1904, 0.25, 0.1095], ["Ga", "4c", 0.2224, 0.25, 0.8238], ["Ga", "4c", 0.2381, 0.25, 0.5117], ["Ga", "4c", 0.3777, 0.25, 0.3016], ["Ga", "4c", 0.4395, 0.25, 0.1265], ["Ga", "4c", 0.4859, 0.25, 0.5507], ["Ga", "8d", 0.0645, 0.5082, 0.3411]], "relaxed_in": "r²SCAN", "before_relaxation": {"source": "a calculated one from the Materials Project", "space_group": "Pnma", "cell": {"a": 16.931, "b": 5.426, "c": 13.729}, "sites": [["Zr", "4c", 0.0345, 0.25, 0.146], ["Zr", "4c", 0.0591, 0.25, 0.7693], ["Zr", "4c", 0.066, 0.25, 0.5303], ["Zr", "4c", 0.2101, 0.25, 0.3131], ["Zr", "4c", 0.3265, 0.25, 0.9726], ["Zr", "4c", 0.349, 0.25, 0.6799], ["V", "8d", 0.1299, 0.0092, 0.9593], ["V", "8d", 0.1877, 0.0167, 0.6617], ["Ga", "4c", 0.1928, 0.25, 0.1075], ["Ga", "4c", 0.2192, 0.25, 0.824], ["Ga", "4c", 0.2414, 0.25, 0.5111], ["Ga", "4c", 0.3766, 0.25, 0.3012], ["Ga", "4c", 0.4395, 0.25, 0.1248], ["Ga", "4c", 0.4844, 0.25, 0.5511], ["Ga", "8d", 0.0665, 0.5069, 0.3401]]}}, "values": {"formation_energy_eV_per_atom": -0.565, "energy_above_hull_meV_per_atom": 20, "cohesive_energy_eV_per_atom": 4.76, "band_gap_eV": 0.0, "states_at_fermi_level_per_eV_per_atom": 0.52, "unenhanced_sommerfeld_coefficient_mJ_per_K2_per_mol_of_atoms": 1.23, "density_g_per_cm3": 6.91, "volume_Å3_per_atom": 17.49, "magnetic_order": "antiferromagnetic", "kind_of_order_is_decided_in_this_method": true, "net_moment_μB_per_formula_unit": 0.0, "dimensions_of_bonding": 3, "is_polar": false, "nearest_neighbours_Å": {"Ga–Ga": 2.57, "V–Ga": 2.58, "Zr–Ga": 2.7}, "neighbours": {"Zr1": "7 Ga at 2.70 to 3.05 Å, 4 V (2 at 3.34 and 2 at 3.44 Å) and 4 Zr (2 at 3.35 and 2 at 3.37 Å)", "Zr2": "6 Ga at 2.78 to 2.95 Å, 4 V (2 at 2.92 and 2 at 3.18 Å) and 4 Zr (1 at 3.29, 2 at 3.35 and 1 at 3.58 Å) [2 more Ga at 3.35 Å]", "Zr3": "8 Ga at 2.93 to 3.09 Å, 2 V at 3.11 Å and 5 Zr (1 at 3.29, 2 at 3.38 and 2 at 3.54 Å)", "Zr4": "7 Ga at 2.74 to 2.97 Å, 2 V at 3.05 Å and 4 Zr (2 at 3.43 and 2 at 3.53 Å)", "Zr5": "7 Ga at 2.71 to 2.99 Å, 4 V (2 at 2.99 and 2 at 3.58 Å) and 4 Zr (2 at 3.38 and 2 at 3.53 Å)", "Zr6": "7 Ga at 2.89 to 3.01 Å, 4 V (2 at 3.04 and 2 at 3.35 Å) and 5 Zr (2 at 3.37, 2 at 3.43 and 1 at 3.58 Å)", "V1": "6 Ga at 2.58 to 2.79 Å, 2 V at 2.66 and 2.79 Å and 6 Zr at 3.18 to 3.64 Å", "V2": "5 Ga at 2.58 to 2.64 Å, 2 V at 2.61 and 2.84 Å and 5 Zr at 2.92 to 3.11 Å [icosahedron]", "Ga1": "4 V (2 at 2.58 and 2 at 2.64 Å) and 5 Zr (1 at 2.70, 1 at 2.83 and 3 at 2.98 Å)", "Ga2": "4 V (2 at 2.62 and 2 at 2.76 Å) and 5 Zr at 2.71 to 2.97 Å", "Ga3": "4 V (2 at 2.59 and 2 at 2.70 Å) and 5 Zr at 2.74 to 3.01 Å", "Ga4": "4 V (2 at 2.58 and 2 at 2.62 Å), 1 Ga at 2.62 Å and 4 Zr (1 at 2.71, 1 at 2.87 and 2 at 2.95 Å)", "Ga5": "3 Ga (2 at 2.57 and 1 at 2.62 Å), 2 V at 2.64 Å and 4 Zr (1 at 2.82, 1 at 2.97 and 2 at 3.04 Å)", "Ga6": "4 V (2 at 2.72 and 2 at 2.79 Å), 5 Zr at 2.78 to 3.05 Å and 2 Ga at 3.09 Å", "Ga7": "3 Ga (1 at 2.57, 1 at 2.63 and 1 at 2.81 Å) and 7 Zr at 2.82 to 3.09 Å"}, "lowest_mixture_of_other_formulas": [{"formula": "ZrGa", "space_group": "I4_1/amd", "share_of_atoms": 0.518, "formation_energy_eV_per_atom": -0.724, "structure_is_from": "the Materials Project"}, {"formula": "V3Ga", "space_group": "Fm-3m", "share_of_atoms": 0.296, "formation_energy_eV_per_atom": -0.278, "structure_is_from": "our own calculations"}, {"formula": "Zr2Ga3", "space_group": "Fdd2", "share_of_atoms": 0.185, "formation_energy_eV_per_atom": -0.686, "structure_is_from": "the Materials Project"}], "energy_above_that_mixture_meV_per_atom": 20}, "measured": ["Measured at an unlisted temperature: a = 16.830 Å, b = 5.474 Å and c = 13.770 Å (Dopovidi Akademii Nauk Ukrains'koi RSR, Seriya B: Geologichni, Khimichni ta Biologichni Nauki, page 44, 1986; COD 1522451). The relaxed volume is 0.8% smaller. Only the cell is compared, since that entry's coordinates are uncertain.", "Measured: volume 17.62 Å³/atom (diffraction)."], "notes_on_the_results": {"notes": ["The relaxed crystal is itself among the listed phases, one from the Materials Project, and the Materials Project or the COD lists a sample in its space group."]}, "run_times": {"relaxation_and_ground_state": ["The learned potential PET-OMat, first guess at the structure, which DFT may not use (72 atoms): 11 s on 4 vCPUs (AMD EPYC).", "r²SCAN single point, 83 runs: from 41 s (72 atoms, 40 k-points, light settings) to 16 min (72 atoms, 40 k-points, spin-polarised, light settings) on 16 vCPUs, summing to 6.4 h.", "r²SCAN relaxation, 2 runs (72 atoms, 40 k-points, spin-polarised, 5 steps): 4.0 min each on 16 vCPUs (Intel Xeon).", "r²SCAN single point with band energies (72 atoms, 84 k-points, bands at 98 k-points, spin-polarised): 6.5 min on 16 vCPUs (AMD EPYC).", "Together these used 107 vCPU-hours."]}}